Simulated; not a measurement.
{"film": "densified amorphous SiO₂", "guest": "Hf", "method": "Plane-wave PAW DFT in our DFT code, at Γ, in fixed periodic cells with one added atom of the guest. Many starts were proposed by a learned potential, and r²SCAN found every structure here, with a cutoff of 330 eV, coarse grids and a held total spin. Energies are single points at those structures, with a free spin and the program's search for lower electronic states, in r²SCAN, r²SCAN+rVV10 and PBEsol at 570 eV, and in HSE06 and DD-PBE0 at 510 eV. (The cutoffs are smooth, and the program's warnings quote their upper ends, 10% higher.) Another method may prefer another site, spin or path than r²SCAN's. DD-PBE0 is PBE0 with 1/ε∞ of exact exchange, here 0.43. A full shell with a wide gap was tested for a magnetic state only in r²SCAN. There is no spin–orbit coupling, and no thermal or zero-point term. A cell's highest filled and lowest empty Kohn–Sham levels are given where they lie at the guest, shifted for its images, which can put them outside the gap.", "cells": "The film is modelled by 5 periodic cells, with no surface, which were chosen from 12 for a low energy and a wide gap. Each was built from chosen groups, with no dangling bond, by Wooten, Winer and Weaire's bond switching on our own rough springs, at a chosen 2.7 g/cm³, so its chemistry is assumed, and a deposited film has more defects. The learned potential PET-MAD-S 1.6 then relaxed each, with or without a brief anneal, and kept whichever of 40 or more local disturbances lowered it, and r²SCAN+rVV10 relaxed it to zero stress. This record uses 2 of them.", "check_against_measurements": "We found no measured energy of solution or charge level to check these against. Ten ions' bonds in silica, two silicate glasses and As₂Se₃ were a mean of 3.7% from those in X-ray absorption, and mostly too long, which missed our mark of 3%. The measured ions have compensating charges nearby, which these lack, and six are in a glass of another composition.", "known_errors": "Cells scatter by a median 0.14 eV, and in 10 trials another seed's first search moved the stablest energy by a mean of 0.15 eV (each about 6% of a typical one), and at worst by 0.65 eV. In cells four times as large, 9 energies at charge +1 moved by a mean of 0.02 eV (about 1%), 16 at +2 by 0.10 eV (2%), and 10 at higher charges by 0.25 eV (5%), and at worst by 0.53 eV. About a tenth of charged sites have a potential that is centred away from the guest, and can be further off. VASP's r²SCAN, at the same structures, differed from 21 energies of solution by a mean of 0.04 eV (1.5%). A search twice as hard found a site over 0.1 eV lower for 16 of 81 charges, and ended that much higher for 3. Real films have rarer and deeper sites, and other defects, than a few small cells do, and their density may differ.", "film_alone": {"atoms_in_a_cell": {"Si": 40, "O": 80}, "density_g_per_cm3": 2.57, "r²SCAN_permittivity_at_Γ_as_a_median_of_three_cells": {"static": 4.32, "optical": 2.33}, "gap_at_Γ_eV": {"r²SCAN": 6.37, "r²SCAN+rVV10": 6.26, "PBEsol": 5.62, "HSE06": 7.54, "DD-PBE0": 10.23}}, "definitions": "An energy of solution is that of moving one atom from its own crystal (hcp Hf, relaxed in each semilocal method on a dense mesh), or from the vacuum, to the lowest site found in a cell. Any electrons go to or from the middle of that method's gap. A real contact sets another Fermi level, and each eV higher adds the charge × 1 eV, so a negative energy needn't mean that the metal dissolves. A charge is the whole cell's, and needn't be the guest's oxidation state. Its images are corrected by Kumagai and Oba's scheme. Charges from 0 to +3 were tried. A learned potential relaxed over 100 starts in a cell, in its voids and its bonds, and at each charge r²SCAN relaxed the lowest few and some others. The guest replaces no atom, so a slow reaction with the film could end lower. A charge has values only if r²SCAN leaves no loose electron, hole or spin in the film in at least half of the cells, though the film's own bonds may take up or give a pair of electrons. A level under 0 or over the gap lies in a band. Two of the film's atoms count as bonded up to 0.33 Å over their covalent radii's sum, unless both are Si, Ge, B or P and they share two or more N, O or C neighbours. A bond is listed as broken or made only if their distance also changes by over 0.5 Å, and a metal's contacts with metals, Si or Ge aren't listed.", "stablest_charge_at_mid-gap": {"r²SCAN": "+2", "r²SCAN+rVV10": "+2", "PBEsol": "+2", "HSE06": "+2", "DD-PBE0": "+2"}, "its_mean_energy_of_solution_eV": {"from_its_crystal": {"r²SCAN": 0.45, "r²SCAN+rVV10": 0.23, "PBEsol": 0.51}, "from_the_free_atom": {"r²SCAN": -5.91, "r²SCAN+rVV10": -6.45, "PBEsol": -6.55, "HSE06": -6.04, "DD-PBE0": -6.48}}, "references'_moments_μB": {"the_free_atom": 2.0}, "mean_charge_levels_over_the_valence_edge_eV": {"r²SCAN": {"+3/+2": 0.83, "+2/+1": 3.48, "+1/0": 3.77}, "r²SCAN+rVV10": {"+3/+2": 0.85, "+2/+1": 3.46, "+1/0": 3.74}, "PBEsol": {"+3/+2": 0.41, "+2/+1": 3.18, "+1/0": 3.26}, "HSE06": {"+3/+2": 1.64, "+2/+1": 4.38, "+1/0": 4.67}, "DD-PBE0": {"+3/+2": 3.34, "+2/+1": 5.95, "+1/0": 6.41}}, "methods_agree_on": {"the_stablest_charge": true, "the_sign_from_its_crystal": true, "the_sign_from_the_free_atom": true}, "by_charge": {"0": {"mean_from_its_crystal_eV": {"r²SCAN": 1.32, "r²SCAN+rVV10": 1.16, "PBEsol": 1.33}, "mean_from_the_free_atom_eV": {"r²SCAN": -5.04, "r²SCAN+rVV10": -5.52, "PBEsol": -5.73, "HSE06": -4.54, "DD-PBE0": -4.34}, "r²SCAN_lowest_sites": {"cell 1": {"from_its_crystal_eV": 1.73, "film's_bonds_changed": {"broken": {"Si–O": 2}}, "neighbours_Å": "O 1.90, O 1.95, O 2.13, O 2.25, O 2.58, Si 2.66, O 2.79", "guest's_Bader_charge_e": 2.52, "cell's_moment_μB": 0, "highest_filled_level": {"over_the_film's_valence_edge_eV": 2.62, "share_on_the_guest": 0.04}, "lowest_empty_level": {"over_the_film's_valence_edge_eV": 6.05, "share_on_the_guest": 0.51}, "atoms_within_3.6_Å_of_the_guest_xyz": "O 0.02 1.82 -0.54; O 1.84 0.15 0.62; O -0.32 0.11 2.11; O -2.20 0.29 0.38; O 0.24 -2.49 0.65; Si 1.18 -0.55 -2.32; O -1.38 -2.08 -1.25; O -2.15 0.15 -2.15; Si -2.21 0.34 2.19; Si -2.95 0.96 -0.93; Si 0.66 1.02 3.07; Si -1.47 -1.25 -2.69; Si 3.13 -0.69 1.06; Si -0.70 -3.32 -0.44; Si 0.57 3.31 -0.84; O 1.36 0.88 -3.11; O 0.04 -1.30 -3.28"}, "cell 2": {"from_its_crystal_eV": 0.92, "film's_bonds_changed": {"broken": {"Si–O": 5}, "made": {"Si–Si": 1, "Si–O": 1}}, "neighbours_Å": "O 1.92, O 1.92, O 1.97, O 2.08, O 2.56", "guest's_Bader_charge_e": 2.72, "cell's_moment_μB": 0, "highest_filled_level": {"over_the_film's_valence_edge_eV": 3.17, "share_on_the_guest": 0.01}, "lowest_empty_level": {"over_the_film's_valence_edge_eV": 6.16, "share_on_the_guest": 0.39}, "atoms_within_3.6_Å_of_the_guest_xyz": "O 0.53 -0.16 1.84; O -1.54 -1.09 -0.37; O -0.91 1.74 0.07; O 0.92 0.49 -1.80; O 0.82 -2.40 -0.33; O 2.94 -1.18 0.11; Si 0.13 1.59 -2.76; Si -3.15 -0.90 -0.38; Si 2.31 -2.18 -1.07; Si -0.90 3.22 -0.60; O -1.35 1.00 -2.99; Si 1.15 -0.17 3.32"}}}, "+1": {"mean_from_its_crystal_eV": {"r²SCAN": 0.74, "r²SCAN+rVV10": 0.56, "PBEsol": 0.88}, "mean_from_the_free_atom_eV": {"r²SCAN": -5.62, "r²SCAN+rVV10": -6.12, "PBEsol": -6.18, "HSE06": -5.43, "DD-PBE0": -5.64}, "r²SCAN_lowest_sites": {"cell 1": {"from_its_crystal_eV": 1.16, "charge_correction_in_that_eV": 0.42, "film's_bonds_changed": {"broken": {"Si–O": 2}, "made": {"Si–Si": 1}}, "neighbours_Å": "O 1.91, O 2.00, O 2.28, O 2.31, O 2.47, O 2.51", "cell's_moment_μB": 1.0, "guest's_Hirshfeld_moment_μB": 0.58, "highest_filled_level": {"over_the_film's_valence_edge_eV": 3.52, "share_on_the_guest": 0.51}, "lowest_empty_level": {"over_the_film's_valence_edge_eV": 5.29, "share_on_the_guest": 0.32}, "atoms_within_3.6_Å_of_the_guest_xyz": "O 1.70 0.34 0.79; O 0.28 1.55 -1.24; O 0.67 -1.94 -0.99; O -1.16 1.61 1.18; O -0.16 -2.07 1.33; O -2.13 -1.32 -0.03; Si -1.78 -1.77 1.52; O 2.22 -0.13 -2.04; Si 1.51 1.37 -2.28; Si 0.65 -3.07 0.28; Si -1.53 0.88 2.65; O -0.61 -0.35 -3.19; Si 1.82 -1.67 -2.19; O -2.25 -0.57 2.51; Si 3.22 0.15 1.25; O -0.18 0.73 3.50; Si -1.35 3.24 0.78"}, "cell 2": {"from_its_crystal_eV": 0.32, "charge_correction_in_that_eV": 0.44, "film's_bonds_changed": {"broken": {"Si–O": 4}, "made": {"Si–O": 2}}, "neighbours_Å": "O 1.87, O 1.96, O 2.16, O 2.19, O 2.25, O 2.27", "guest's_Bader_charge_e": 2.72, "cell's_moment_μB": 1.0, "guest's_Hirshfeld_moment_μB": 0.02, "highest_filled_level": {"over_the_film's_valence_edge_eV": 3.59, "share_on_the_guest": 0.01}, "lowest_empty_level": {"over_the_film's_valence_edge_eV": 5.42, "share_on_the_guest": 0.58}, "atoms_within_3.6_Å_of_the_guest_xyz": "O -0.92 1.16 -1.15; O 0.28 1.20 1.52; O -0.63 -2.05 -0.31; O 2.14 0.38 -0.23; O -1.59 -0.68 1.43; O 1.01 -1.06 -1.74; Si -1.69 -2.27 0.89; Si 2.49 -0.40 -1.71; Si 0.32 -2.74 -1.80; Si -1.40 2.62 -1.68; Si 3.19 0.77 1.03; Si 0.12 1.54 3.10; O 2.82 -0.34 2.17"}}}, "+2": {"mean_from_its_crystal_eV": {"r²SCAN": 0.45, "r²SCAN+rVV10": 0.23, "PBEsol": 0.51}, "mean_from_the_free_atom_eV": {"r²SCAN": -5.91, "r²SCAN+rVV10": -6.45, "PBEsol": -6.55, "HSE06": -6.04, "DD-PBE0": -6.48}, "r²SCAN_lowest_sites": {"cell 1": {"from_its_crystal_eV": 0.74, "charge_correction_in_that_eV": 1.56, "film's_bonds_changed": {"broken": {"Si–O": 2}, "made": {"Si–Si": 1}}, "neighbours_Å": "O 1.88, O 1.88, O 2.19, O 2.27, O 2.50, O 2.57", "cell's_moment_μB": 0, "lowest_empty_level": {"over_the_film's_valence_edge_eV": 3.54, "share_on_the_guest": 0.59}, "atoms_within_3.6_Å_of_the_guest_xyz": "O 1.66 0.26 0.84; O 0.34 1.34 -1.28; O -1.16 1.35 1.27; O 0.66 -1.97 -0.91; O -0.20 -2.08 1.38; O -2.16 -1.40 0.04; O 2.27 -0.28 -2.00; Si 1.62 1.20 -2.34; Si -1.85 -1.96 1.56; Si 0.61 -3.11 0.35; O -0.63 -0.48 -3.12; Si -1.59 0.73 2.81; Si 1.82 -1.82 -2.14; O -2.21 -0.73 2.53; Si -1.38 3.04 0.87; Si 3.20 0.04 1.32; O -0.19 0.56 3.54"}, "cell 2": {"from_its_crystal_eV": 0.16, "charge_correction_in_that_eV": 1.57, "film's_bonds_changed": {"broken": {"Si–O": 4}, "made": {"Si–O": 2}}, "neighbours_Å": "O 1.86, O 1.91, O 2.17, O 2.21, O 2.27, O 2.46", "guest's_Bader_charge_e": 2.7, "cell's_moment_μB": 0, "highest_filled_level": {"over_the_film's_valence_edge_eV": -1.17, "share_on_the_guest": 0.0}, "lowest_empty_level": {"over_the_film's_valence_edge_eV": 3.05, "share_on_the_guest": 0.01}, "atoms_within_3.6_Å_of_the_guest_xyz": "O -0.86 1.09 -1.24; O 0.24 1.21 1.46; O 2.12 0.28 -0.33; O -1.56 -0.75 1.36; O -0.59 -2.16 -0.34; O 1.08 -1.34 -1.77; Si -1.70 -2.35 0.86; Si 2.51 -0.51 -1.80; Si 0.42 -2.88 -1.55; Si 3.19 0.71 0.92; Si -1.38 2.56 -1.78; Si 0.12 1.51 3.06; O 2.79 -0.40 2.05"}}}, "+3": {"mean_from_its_crystal_eV": {"r²SCAN": 2.8, "r²SCAN+rVV10": 2.52, "PBEsol": 2.91}, "mean_from_the_free_atom_eV": {"r²SCAN": -3.56, "r²SCAN+rVV10": -4.17, "PBEsol": -4.16, "HSE06": -3.9, "DD-PBE0": -4.7}, "r²SCAN_lowest_sites": {"cell 1": {"from_its_crystal_eV": 3.31, "charge_correction_in_that_eV": 3.41, "film's_bonds_changed": "none", "neighbours_Å": "O 2.16, O 2.22, O 2.28, O 2.32, O 2.32, O 2.37, O 2.41", "guest's_Bader_charge_e": 2.28, "cell's_moment_μB": 1.0, "guest's_Hirshfeld_moment_μB": 0.74, "highest_filled_level": {"over_the_film's_valence_edge_eV": 1.3, "share_on_the_guest": 0.67}, "lowest_empty_level": {"over_the_film's_valence_edge_eV": 2.37, "share_on_the_guest": 0.65}, "atoms_within_3.6_Å_of_the_guest_xyz": "O -1.23 -0.34 -1.74; O 1.46 0.92 1.40; O 2.15 -0.71 -0.27; O 0.76 1.15 -1.86; O -0.49 -2.26 0.21; O -2.03 0.28 1.18; O -0.95 2.21 0.13; Si -0.28 0.39 -2.93; Si 2.67 -0.27 1.27; Si -1.78 1.91 1.54; O -0.65 1.87 2.70; O 1.21 -2.58 -1.77; Si -0.13 -3.24 -1.18; Si 0.98 2.01 2.65; Si -2.88 -0.82 -1.86; Si 2.63 -2.03 -1.24; Si -1.23 -2.93 1.62; Si 1.89 2.44 -1.79; O 2.35 -1.48 2.25"}, "cell 2": {"from_its_crystal_eV": 2.3, "charge_correction_in_that_eV": 3.21, "film's_bonds_changed": {"broken": {"Si–O": 2}, "made": {"Si–O": 2}}, "neighbours_Å": "O 1.96, O 2.23, O 2.32, O 2.33, O 2.34, O 2.38", "guest's_Bader_charge_e": 2.25, "cell's_moment_μB": 1.0, "guest's_Hirshfeld_moment_μB": 0.75, "highest_filled_level": {"over_the_film's_valence_edge_eV": 1.31, "share_on_the_guest": 0.68}, "lowest_empty_level": {"over_the_film's_valence_edge_eV": 3.04, "share_on_the_guest": 0.66}, "atoms_within_3.6_Å_of_the_guest_xyz": "O 1.49 -0.67 -1.08; O 0.63 -1.63 1.38; O -1.80 0.64 1.32; O -0.57 1.36 -1.80; O -1.54 -0.89 -1.52; O 1.54 0.58 1.72; O 2.01 1.75 -1.51; O -0.18 -2.98 -0.73; Si 1.81 -0.96 2.32; Si -1.75 0.44 -2.54; Si 2.66 0.25 -1.70; Si 0.26 -3.17 0.81; Si 0.74 2.25 -2.36; Si -1.13 -2.51 -1.94; Si -1.91 2.28 1.83; O -1.39 3.16 0.60; Si -2.88 -0.56 1.93"}}}}, "run_times": ["the guest's starting places, by geometry alone, 2 runs: 11 to 15 s each on 4 vCPUs (AMD EPYC 9755).", "relaxations with a learned potential, and not DFT, 16 runs (121 atoms): 4 to 27 s each on one shared H100.", "relaxations at each charge, in r²SCAN at the searches' cutoff, in our DFT code, 2 runs (121 atoms): 117 to 131 s each on one H100.", "single points in r²SCAN, then r²SCAN+rVV10, then PBEsol, with the search for lower states, in our DFT code, 10 runs (120 to 121 atoms): 51 to 291 s each on 8 vCPUs (AMD EPYC, AMD EPYC 9755).", "single points in HSE06, then DD-PBE0, with the search for lower states, in our DFT code, 2 runs (120 atoms): 13 to 21 s each on one H200.", "relaxations at each charge, in r²SCAN at the searches' cutoff, in our DFT code, 2 runs (121 atoms): 840 to 1,048 s each on 4 vCPUs (AMD EPYC 9755).", "single points in HSE06, then DD-PBE0, with the search for lower states, in our DFT code, 8 runs (121 atoms): 28 to 42 s each on one H100.", "relaxations of the film with the guest taken out, in r²SCAN at the searches' cutoff, in our DFT code, 2 runs (120 atoms): 377 to 399 s each on 4 vCPUs (AMD EPYC 9755).", "single points in r²SCAN, with the search for lower states, in our DFT code (120 atoms): 956 s on 8 vCPUs (AMD EPYC 9755).", "the free atom in r²SCAN, in our DFT code (1 atoms): 132 s on 8 vCPUs (AMD EPYC).", "the free atom in r²SCAN+rVV10, in our DFT code (1 atoms): 177 s on 8 vCPUs (AMD EPYC).", "the free atom in PBEsol, in our DFT code (1 atoms): 54 s on 8 vCPUs (AMD EPYC).", "the free atom in HSE06, in our DFT code (1 atoms): 108 s on 8 vCPUs (AMD EPYC).", "the free atom in DD-PBE0, in our DFT code (1 atoms): 238 s on 8 vCPUs (AMD EPYC 9755).", "the guest's own crystal, relaxed in r²SCAN, in our DFT code (2 atoms): 23 s on 8 vCPUs (AMD EPYC).", "the guest's own crystal, relaxed in r²SCAN+rVV10, in our DFT code (2 atoms): 26 s on 8 vCPUs (AMD EPYC).", "the guest's own crystal, relaxed in PBEsol, in our DFT code (2 atoms): 13 s on 8 vCPUs (AMD EPYC)."]}